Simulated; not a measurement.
{"formula": "Ba3Ni", "space_group": "Cmcm", "property": "Bader charges", "method": {"name": "r²SCAN+rVV10, with Bader's analysis of the density", "program": "our DFT code", "known_error": "In our tests on over 100 crystals, our DFT code's and VASP's mean charges of an element differed by 0.01 e in the median, and by about 0.3 e at most, in perchlorates, where our DFT code's match a calculation with all the electrons."}, "notes": ["Sites are numbered by element in the order of the structure's list, and are given only where an element's atoms differ by 0.05 e or more.", "A Bader charge is not an oxidation state: in a salt it's usually smaller, and in an alloy it also counts how the atoms share the space.", "Our own script averages the atoms' charges, and gives any maximum of the density on a bond between two like atoms of a non-metal or metalloid to those atoms.", "Electrons between the atoms, as in an electride, count as an atom's unless the density has a maximum there."], "caution": "The crystal's structure or ground state is in some doubt; see the notes after the results.", "structure": {"cell": {"a": 4.224, "b": 14.591, "c": 11.185}, "sites": [["Ba", "4c", 0, 0.1035, 0.25], ["Ba", "8f", 0, 0.3546, 0.0797], ["Ni", "4c", 0, 0.7463, 0.25]], "relaxed_in": "r²SCAN+rVV10", "starting_structure": "a calculated one from the Alexandria database"}, "values": {"mean_charges_e": {"Ba": 0.58, "Ni": -1.7}, "charges_of_unlike_sites_e": {"Ba1": 0.47, "Ba2": 0.63}, "mean_basin_volumes_Å3": {"Ba": 44.4, "Ni": 38.2}, "electrons_outside_the_atoms_per_formula_unit": 0.03}, "ground_state": {"method": "r²SCAN+rVV10", "program": "our DFT code", "energy_above_hull_meV_per_atom": 106, "magnetic_order": "none"}, "notes_on_the_results": {"notes": ["The density has maxima away from the nuclei, whose 0.03 electrons per formula unit belong to no atom.", "The remaining notes are on the crystal's structure and ground state.", "Another structure of this formula, one from Alexandria in space group Cmmm, lies 5 meV per atom below the crystal."]}, "run_times": {"this_property": ["Our DFT code, r²SCAN+rVV10 single point with Bader charges (8 atoms, 288 k-points): 17 s on 16 vCPUs (Intel Xeon)."]}}